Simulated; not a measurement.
{"formula": "Bi12TiO20", "space_group": "I23", "property": "the elastic constants, and the bulk, shear and Young's moduli", "method": {"name": "small strains, starting from the crystal as relaxed in BLYP", "program": "our DFT code", "run_in": "BLYP", "as_run": ["Our DFT code strained the relaxed crystal, in BLYP."], "in_general": "The cell is strained slightly along each independent direction, its atoms are relaxed, and the elastic constants are read from the stresses, in the ground state's own method and magnetic order. The moduli are Hill's means for a dense polycrystal at 0 K. They say how a perfect crystal gives at first, and nothing of when it yields or breaks. Our DFT code, VASP or ABINIT gives the forces and stresses, and our own scripts fit the constants to them. Outside our DFT code they also relax the atoms, and they correct VASP's stress for its cutoff."}, "notes": ["Our DFT code strained the relaxed crystal, in BLYP."], "structure": {"cell": {"a": 10.569}, "sites": [["Bi", "24f", 0.0178, 0.1799, 0.3173], ["Ti", "2a", 0, 0, 0], ["O", "8c", 0.1931, 0.1931, 0.1931], ["O", "8c", 0.3986, 0.3986, 0.3986], ["O", "24f", 0.011, 0.3686, 0.7389]], "relaxed_in": "BLYP", "starting_structure": "a calculated one from the Materials Project"}, "values": {"bulk_modulus_in_GPa": 37, "shear_modulus_in_GPa": 16, "Young's_modulus_in_GPa": 43}, "notes_on_the_results": {"notes": ["Elastic constants in GPa (atoms relaxed under strains of about 1%): C₁₁ = 79.3, C₁₂ = 15.8, C₄₄ = 10.2.", "A polycrystal, by Hill's mean: bulk modulus 37.0 GPa, shear modulus 16.4 GPa, Young's modulus 42.8 GPa, Poisson's ratio 0.31."]}, "run_times": {"this_calculation": ["Our DFT code, BLYP relaxation in a fixed cell for the elastic constants, 3 runs (33 atoms, 32 k-points): from 12 s (1 step) to 3.2 min (13 steps) on 16 vCPUs (AMD EPYC), summing to 5.4 min."]}}